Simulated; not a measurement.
{"formula": "LiYbFeF6", "space_group": "P-1", "property": "relaxed structure and formation energy", "method": {"name": "r²SCAN+U (U = 2.5 eV on Fe)", "program": "dft", "known_error": "On oxides and halides with a U in our tests, it missed measured formation enthalpies by 0.03 eV per atom and volumes by 1% on average. Its competing phases and elements may have used any of our builds. Put on one zero, their energies agreed within 0.13 meV per atom in nine of ten, but about one magnetic run in fifty ended in another state."}, "notes": ["A learned potential took the relaxation's first steps, and DFT finished it. No distortion of lower symmetry was looked for, except any that an order of spins or orbitals brings, so the crystal may be unstable against one.", "The hull is built from a list of measured and predicted phases of these elements, in the same method. Most of those were relaxed by a learned potential and then loosely by DFT, which in a few left the potential's cell as it was.", "The energies of the metals with a U, and of O₂, F₂ and Cl₂, each have a shift that is fitted to measured formation enthalpies.", "In our tests on fluorides of Cr and Co, the method favoured the metal's higher valence by about 0.2 eV per metal atom, which bears on the energy above the hull.", "A label such as Yb1 counts that element's sites, in the structure's order.", "The crystal's structure is within 0.1 Å of space group P-31c.", "The formation energy is relative to bcc Li, fcc Yb, Fe's fitted energy and F₂'s fitted energy.", "r²SCAN binds trivalent Yb too weakly, by about 0.6 eV for each Yb atom beyond its usual error, and divalent YbCl₂ by 0.4, in our tests against measurement. It also puts Yb's filled 4f levels too high, which narrows the gap of a compound of divalent Yb or closes it.", "Its gap is called direct or indirect in the zone of the magnetic cell, which is twice as large as the crystal's primitive cell and folds its bands.", "Beside the open 4f shell of trivalent Ce, Eu or Yb, the gap in r²SCAN+U usually opens at the 4f levels, and was 4 to 8 times too narrow in our tests on five oxides.", "r²SCAN+U can choose the wrong magnetic order, or give one to a crystal that really has none.", "With a U, an order of the d orbitals can distort a crystal far more than it really does."], "caution": "Some of these results are doubtful; see the notes after them.", "structure": {"cell": {"a": 5.11, "b": 5.141, "c": 9.705, "alpha": 89.83, "beta": 89.95, "gamma": 60.33}, "sites": [["Li", "2i", 0.3353, 0.3293, 0.2502], ["Yb", "1a", 0, 0, 0], ["Yb", "1b", 0, 0, 0.5], ["Fe", "2i", 0.3344, 0.3324, 0.7504], ["F", "2i", 0.0023, 0.3422, 0.3665], ["F", "2i", 0.0035, 0.345, 0.8654], ["F", "2i", 0.3397, 0.0074, 0.134], ["F", "2i", 0.3437, 0.6584, 0.8664], ["F", "2i", 0.3455, 0.6584, 0.3647], ["F", "2i", 0.348, 0.9945, 0.6338]], "relaxed_in": "r²SCAN+U (U = 2.5 eV on Fe)", "before_relaxation": {"source": "a guess, made by putting other elements into another crystal's structure, and relaxing or resizing it with learned potentials", "space_group": "P-31c", "cell": {"a": 5.102, "c": 9.697}, "sites": [["Li", "2c", "1/3", "2/3", 0.25], ["Yb", "2b", 0, 0, 0], ["Fe", "2d", "2/3", "1/3", 0.25], ["F", "12i", 0.0021, 0.3487, 0.1355]]}}, "values": {"formation_energy_eV_per_atom": -3.375, "energy_above_hull_meV_per_atom": 37, "band_gap_eV": 0.07, "gap_is_direct": true, "least_direct_gap_eV": 0.07, "density_g_per_cm3": 5.24, "volume_Å3_per_atom": 12.31, "magnetic_order": "antiferromagnetic", "kind_of_order_is_decided_in_this_method": false, "net_moment_μB_per_formula_unit": 0.0, "dimensions_of_bonding": 3, "is_polar": false, "nearest_neighbours_Å": {"Fe–F": 2.0, "Li–F": 2.0, "Yb–F": 2.18}, "neighbours": {"Li": "6 F at 2.00 to 2.05 Å [LiF₆ octahedron, angles 85 to 92°]", "Yb1 and Yb2": "6 F at 2.18 to 2.21 Å [YbF₆ octahedron]", "Fe": "6 F (2 at 2.00, 1 at 2.04 and 3 at 2.05 Å) [FeF₆ octahedron, angles 85 to 93°]", "F1, F2, F3, F4, F5 and F6": "1 Li at 2.00 to 2.05 Å, 1 Fe at 2.00 to 2.05 Å and 1 Yb at 2.18 to 2.21 Å"}, "shortest_distances_of_other_pairs_Å": {"Li–Fe": 2.96, "Li–Yb": 3.81, "Yb–Fe": 3.82}, "lowest_mixture_of_other_formulas": [{"formula": "LiYbF4", "space_group": "I4_1/a", "share_of_atoms": 0.667, "formation_energy_eV_per_atom": -3.85, "structure_is_from": "the Materials Project"}, {"formula": "FeF2", "space_group": "P4_2/mnm", "share_of_atoms": 0.333, "formation_energy_eV_per_atom": -2.537, "structure_is_from": "the Materials Project"}], "energy_above_that_mixture_meV_per_atom": 37}, "notes_on_the_results": {"notes": ["One structure of this formula that might lie lower, LiYbFeF₆ (structure by analogy, a second form in space group P-31c, with 18 atoms in its primitive cell), went uncalculated, so the energy above the hull may be too low.", "The crystal's relaxation began in space group P-31c with 18 atoms in the primitive cell, and didn't keep that symmetry.", "Through its 6 F, Li shares edges with 3 Fe, and corners with 6 Yb. Through its 6 F, each Yb shares corners with 6 Li and 6 Fe. Through its 6 F, Fe shares edges with 3 Li, and corners with 6 Yb.", "No other structure of this formula was found to lie lower.", "The magnetic order is undecided, since the lowest states are too close to rank with confidence.", "Occupations of the d shells' natural orbitals, out of 1 for each spin, with U = 2.5 eV on Fe: Fe, majority 1.00 × 3, 0.99 × 2 and minority 0.78, 0.11, 0.09, 0.04, 0.03.", "The electrons with a U may settle in several states, and this is the lowest that a search found in this cell. The orbitals with a U have less symmetry than the starting structure, and the atoms were free to follow.", "A further run with spin–orbit coupling didn't finish."]}, "run_times": {"relaxation_and_ground_state": ["The learned potential PET-OMat, first guess at the structure, which DFT may not use (18 atoms): 8 s on 4 vCPUs (Intel Xeon).", "r²SCAN+U single point (18 atoms, 48 k-points, spin-polarised): 2.5 min on 4 vCPUs (AMD EPYC).", "r²SCAN+U single point, 20 runs: from 3.2 min (18 atoms, 60 k-points, spin-polarised) to 81 min (36 atoms, 80 k-points, spin-polarised, light settings) on 16 vCPUs, summing to 6.6 h.", "r²SCAN+U search for the lowest filling of the orbitals, 3 runs (spin-polarised, light settings): from 4.5 min (18 atoms, 12 k-points) to 44 min (36 atoms, 6 k-points) on 4 vCPUs, summing to 57 min.", "r²SCAN+U single point, with its SCF unconverged (18 atoms, 48 k-points, spin-polarised): 3.1 min on 4 vCPUs (AMD EPYC).", "r²SCAN+U single point, with its SCF unconverged, 6 runs (spin-polarised): from 62 s (18 atoms, 60 k-points) to 73 min (36 atoms, 80 k-points, light settings) on 16 vCPUs, summing to 3.1 h.", "r²SCAN+U relaxation, with its SCF unconverged, 8 runs (spin-polarised): from 89 s (18 atoms, 96 k-points) to 15 min (36 atoms, 240 k-points) on 16 vCPUs, summing to 44 min.", "r²SCAN+U relaxation, 2 runs (18 atoms, spin-polarised): 22 min (108 k-points, 7 steps) and 35 min (96 k-points, 13 steps) on 16 vCPUs (AMD EPYC).", "r²SCAN+U relaxation, 6 runs (spin-polarised): from 51 min (18 atoms, 168 k-points, 7 steps) to 2.6 h (18 atoms, 480 k-points, 8 steps) on 32 vCPUs, summing to 11 h.", "r²SCAN+U single point, out of memory (36 atoms, 240 k-points, spin-polarised): 7 s on 32 vCPUs (Intel Xeon).", "r²SCAN+U single point with band energies, with its SCF unconverged, 4 runs (36 atoms, 240 k-points, spin-polarised): from 14 min to 33 min (both of those: bands at 246 k-points) on 16 vCPUs (Intel Xeon), summing to 87 min.", "r²SCAN+U single point with band energies, 2 runs (36 atoms, 240 k-points, spin-polarised): 94 min (bands at 246 k-points) and 2.0 h (bands at 49 k-points) on 32 vCPUs (Intel Xeon).", "r²SCAN+U single point with band energies (36 atoms, 60 k-points, bands at 14 k-points, spin-polarised): 58 min on 16 vCPUs (Intel Xeon).", "r²SCAN+U+SOC single point with band energies, with its SCF unconverged, 2 runs (36 atoms, 60 k-points, bands at 14 k-points): 41 min to 2.6 h each on 16 vCPUs.", "r²SCAN+U+SOC single point with band energies, unfinished (36 atoms, 60 k-points, bands at 14 k-points): 5.0 h on 32 vCPUs (Intel Xeon).", "Together these used 905 vCPU-hours."]}}